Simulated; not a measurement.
{"formula": "Mn3VSe8", "space_group": "R-3m", "property": "electric field gradients and quadrupole couplings", "method": {"name": "r²SCAN+rVV10", "program": "dft", "known_error": "In our tests on 74 crystals, none a known magnet or with a U, 83 quadrupole couplings lay typically 10% from the measured ones, but small ones can be far off, and in four salts with nearly degenerate d orbitals Fe's Mössbauer splittings were mostly 1.6 to 3 times too large."}, "notes": ["The gradients are for atoms at rest. Vzz is the tensor's principal value of largest size. A coupling is the size of eQVzz/h, for the isotope's tabulated quadrupole moment Q (Stone, IAEA, INDC(NDS)-0833, 2021). A site's number counts its element's sites in the structure's order.", "The gradients are those of the magnetic state, whose order, uneven filling of the orbitals or slight distortion can give a site a gradient or an asymmetry that the structure's symmetry forbids. Where it makes a site's atoms differ, the largest is given. An NQR line leaves out the hyperfine field of that order, which would split it.", "The remaining notes are on the crystal's structure and ground state.", "Without a U, r²SCAN+rVV10 can turn an insulating sulfide or selenide with moments into a metal, as r²SCAN did GaV₄S₈ in our tests, though most such metals had no gap in HSE06 either.", "r²SCAN+rVV10 can give a metal moments that are too large, or that the real one lacks, and can choose the wrong order."], "caution": "Some of these results are doubtful; see the notes after them.", "values": {"sites": {"Mn": {"Vzz_1e21_V_per_m2": 0.81, "asymmetry": 0.85, "isotope": "55Mn", "quadrupole_coupling_size_MHz": 6.47, "highest_NQR_line_MHz": 1.76}, "V": {"Vzz_1e21_V_per_m2": -2.43, "asymmetry": 0.0, "Vzz_axis": "along c", "isotope": "51V", "quadrupole_coupling_size_MHz": 3.05, "highest_NQR_line_MHz": 0.654}, "Se1": {"Vzz_1e21_V_per_m2": -3.55, "asymmetry": 0.0}, "Se2": {"Vzz_1e21_V_per_m2": -15.8, "asymmetry": 0.15}}}, "structure": {"cell": {"a": 7.033, "c": 18.01}, "sites": [["Mn", "9d", 0.5, 0, 0.5], ["V", "3b", 0, 0, 0.5], ["Se", "6c", 0, 0, 0.2459], ["Se", "18h", 0.1658, 0.8342, 0.0868]], "relaxed_in": "r²SCAN+rVV10", "starting_structure": "a calculated one from the Alexandria database"}, "ground_state": {"method": "r²SCAN+rVV10", "program": "dft", "energy_above_hull_meV_per_atom": 14, "magnetic_order": "ferromagnetic"}, "notes_on_the_results": {"notes": ["By Löwdin's projections, V's d orbitals hold 3.71 electrons, and dxy + dx²−y² − (dxz + dyz)/2 − dz² is −0.10, with z along the axis of Vzz. These counts move charge from anions to cations, so they compare only between sites with like neighbours, and to about 0.03 electron. A positive imbalance makes Vzz more positive, but uneven p orbitals, which aren't counted, often outweigh it.", "At Mn, Se1 and Se2, a coarser mesh of k-points may change the gradient by up to a quarter, or by 0.04 × 10²¹ V/m² where it is small.", "Where the asymmetry is near 1, Vzz's sign and axis say little."]}, "run_times": {"this_property": ["r²SCAN+rVV10 single point with electric field gradients, 2 runs (12 atoms, spin-polarised): 37 s (7×7×7 k-mesh) and 53 s (9×9×9 k-mesh) on 16 vCPUs (AMD EPYC).", "r²SCAN+rVV10 single point (12 atoms, 392 k-points, spin-polarised): 49 s on 16 vCPUs (AMD EPYC).", "Together these used 37 vCPU-minutes."]}}